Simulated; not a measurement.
{"property": "core-level binding energies and their shifts (XPS)", "surface": "fluorinated monoclinic HfO₂(-111), with 18.3 F per nm²", "species": "SiMe2(NMe2)2 (bis(dimethylamino)dimethylsilane), adsorbed whole. 2 of its N are each bonded to 1 Hf of the surface. Within the slab 2 Hf–O and 4 Hf–F bonds opened and 1 Hf–F bond formed.", "structure_from": "r²SCAN+rVV10 in our DFT code relaxed it, after a search with a learned potential. It's the lowest structure found in which the adsorbate stays whole, and its reactions, which may lead lower, weren't searched for. In that functional it lies at -1.82 eV from the clean slab and the free adsorbate.", "series": ["Core levels after adsorption of SiMe2(NMe2)2 on fluorinated crystalline oxides, changing the oxide", "Core levels after adsorption of SiMe2(NMe2)2 on monoclinic HfO₂(-111), changing how the surface is ended"], "slab": "The slab was cut from the bulk crystal, with 3 trilayers, of which the lowest is held. Some of the top layer's O were each exchanged for two F, at places that were sought with the learned potential PET-MAD and ranked in r²SCAN+rVV10. That layer is an oxyfluoride, with about a quarter of the F below the surface. Its back has the same ending, which is held too. Here its cell has 48 F, 36 Hf, 48 O, Si, 6 C, 18 H and 2 N in all, on 1.31 nm², which makes 0.76 of the added species per nm². The clean face is metastable, as a rearranged form of a slab of 132 atoms lies about 2.0 eV lower in r²SCAN+rVV10.", "definition": "A binding energy is the energy that takes one electron out of that atom's core shell, with the other electrons relaxed and the nuclei held, as in the main line of an X-ray photoelectron spectrum (XPS). It counts from the clean face's vacuum level, with the substrate's own lines held where they are on the clean face, as spectra are aligned in practice. A measured spectrum counts from the sample's Fermi level, and so lies several eV lower, so it's the distances between the lines here, the substrate's included, that compare with one. A shift is this line less the other, so that a positive one is a higher binding energy. Its initial-state part is the change in the depth of the shell's Kohn–Sham level without a hole, and its final-state part is the rest, which is negative where the hole is better screened. Satellites, multiplets and vibrations are left out.", "method": "Plane-wave PAW DFT in VASP 6.6.1, in r²SCAN, HSE06 and PBEsol, all on that one structure, with a cutoff of 450 eV, real-space projectors, Gaussian smearing of 0.05 eV, the Γ point, and the Coulomb kernel cut off across the vacuum. The PAW files are F, Hf_sv_GW, O, Si_GW, C, H and N_GW. Each energy is the difference of two self-consistent total energies, with and without the hole (ΔSCF). The hole is spherical and has no spin, and the rest of the core is frozen. The runs have no spin. The electron leaves the slab. Our own classical correction turns the thin slab, with a hole in every cell, into a thick solid with one hole. It treats the hole as a charge in a layered dielectric (after Komsa and Pasquarello, Phys. Rev. Lett. 110, 095505, 2013), whose permittivity is the slab's own answer to a field in r²SCAN. With a hole the bands' fillings are held, with few or no empty bands, so VASP's warnings of too few bands and of their order are expected. The energy is minimised until a step gains under 3 meV, or for at most 16 steps (twice, if those still gain over 30), in PBEsol from the ground state's orbitals, and then in each other functional from the last one's. That aims at the state which grows out of the ground state, though where the hole pulls an empty level down, electrons can drift into it. Charges are Bader's, from critic2, and count the hole's own. They're only a rough guide to a shift, since a hole makes its atom's basin swell, and the border between two atoms of one element moves easily. So a species' gain of Bader electrons overstates what the hole draws from the slab, most of all where its atom is bonded to the surface. A bond here is a distance within about 0.4 Å of the sum of two covalent radii.", "scale": "The calculation gives only differences, so each functional is made to match one measured line of each element, which no shift depends on: Si 2p3/2 at 107.1 eV in SiH4 gas (our estimate from the 107.3 eV that Ozaki et al., 2016 give for Si 2p, which we take for the doublet's centre); N 1s at 405.52 eV in NH3 gas (as given by Jana and Herbert, 2023); C 1s at 290.84 eV in CH4 gas (as given by Wang and Chong, 2025); Hf 4f7/2 at 14.2 eV from the Fermi level in hafnium (as given by the X-Ray Data Booklet), with HSE06 made to match r²SCAN on HfCl4 gas instead; O 1s at 539.9 eV in H2O gas (as given by Ozaki et al., 2016); F 1s at 694.31 eV in HF gas (as given by Beach, 1985). ", "known_errors": "Our lab check was on OH, water and small molecules on oxides, half of them on TiO₂. r²SCAN missed 14 measured shifts between two lines of one element in one sample by 0.30 eV on average, or 11% of their mean size (HSE06 by 0.31 eV and PBEsol by 0.29 eV), and by 1.1 at most, and had the right sign in 14 of the 14 of 0.2 eV or more. It missed 4 distances between lines of unlike elements by 0.34 eV on average, or 0.16% (HSE06 by 0.26 eV and PBEsol by 0.53 eV), and by 0.5 at most. That met our own marks. It had no case like this one, with such a species on this sort of substrate, so these values' errors may be larger. A transition metal's own line in a compound is less sure: r²SCAN missed 6 measured shifts of Ti, Cr, Fe and Co between gases by 0.45 eV on average, or 18% (HSE06 by 0.30 eV). The scale of Hf is set in a metallic crystal, and carries over to other materials less well. On such scales r²SCAN's binding energies of gases were off from measurements by -0.1 to +0.1 eV for Sn, -1.2 to -0.3 eV for Ti, -1.1 to -0.3 eV for Cr, +0.3 to +0.4 eV for Fe and +0.2 to +0.9 eV for Co (at most 0.3%), and no other element was tested. A distance between such a line and another element's has that error too, and shifts between like compounds should be surer. On the molecules by which we chose the PAW files, r²SCAN's shifts differed on average from those of all-electron PySCF, whose whole core relaxes, by 0.18 eV for Si (7%; 6 molecules; 0.11 eV in the final-state part alone), 0.04 eV for N (1%; 8 molecules; 0.02 eV in the final-state part alone), 0.05 eV for C (1%; 10 molecules; 0.03 eV in the final-state part alone), 0.04 eV for Hf (2%; 3 molecules; 0.25 eV in the final-state part alone), 0.03 eV for O (2%; 8 molecules; 0.05 eV in the final-state part alone) and 0.03 eV for F (3%; 8 molecules; 0.01 eV in the final-state part alone). In tests on a few insulators and semiconductors, a line moved by 0.03 eV on average and 0.16 at most with the holes twice as far apart, at the same coverage (21 holes, in PBEsol); by 0.03 eV on average and 0.10 at most with a thicker slab (9 holes, in PBEsol); by 0.01 eV on average and 0.08 at most with a finer k-mesh (15 holes, in PBEsol); by 0.03 eV on average and 0.13 at most with a cutoff of 600 eV and exact projectors (9 holes, in r²SCAN). Between our thin slabs of one compound, the distance of the substrate's own lines from each other varies by up to about 0.4 eV (0.7 in SrTiO₃). No shift of a surface species from a free molecule was checked against measurements, and such a one also has the error of the face's vacuum level. The lines are for this coverage, and include the field of the species in the other cells. In three PBEsol tests outside metals, a quarter of the coverage moved a line by 0.14 to 0.37 eV, or 14 to 27% of the species' change to the vacuum level. A line also depends on its structure: bonds 0.02 Å shorter moved one molecule's Hf 4f by 0.22 eV.", "not_calculated": "The lines of 2 further sorts of atom in or beside the species.", "substrate": {"about": "Its own lines are of a hole on one atom near the clean slab's middle, which is only 5 Å under its outermost atoms, moved by their initial-state shifts to the mean of that element's atoms there.", "binding_energy_eV": {"Hf 4f7/2": {"r²SCAN": 23.8, "HSE06": 23.9, "PBEsol": 23.3}, "O 1s": {"r²SCAN": 537.84, "HSE06": 537.95, "PBEsol": 537.83}}, "standard_deviation_of_those_atoms'_levels_in_r²SCAN_eV": {"Hf": 0.08, "O": 0.21}, "electronic_permittivity_in_the_slab's_middle_in_r²SCAN": 4.4, "change_of_the_vacuum_level_from_the_clean_face's_in_r²SCAN_eV": -2.75}, "lines": [{"line": "Si 2p3/2", "atom": "Si1", "which_is": "Si in SiMe2(NMe2)2, bonded to 2 N and 2 C", "atoms_like_it_with_itself": 1, "bond_lengths_ang": {"N": [1.78, 1.81], "C": [1.85, 1.86]}, "height_over_the_clean_face's_outermost_heavy_atom_ang": 3.0, "binding_energy_eV": {"r²SCAN": 108.93, "HSE06": 109.05, "PBEsol": 108.8}, "shifts": [{"from": "free SiMe2(NMe2)2's Si bonded to 2 N and 2 C", "eV": {"r²SCAN": 2.99, "HSE06": 3.08, "PBEsol": 2.89}, "initial-state_part_in_r²SCAN_eV": 3.87, "final-state_part_in_r²SCAN_eV": -0.88}], "in_r²SCAN": {"bader_charge_without_and_with_the_hole_e": [2.89, 2.28], "species'_gain_of_bader_electrons_with_the_hole": 0.11, "correction_for_the_hole's_images_already_included_eV": 3.08}}, {"line": "N 1s", "atom": "N2", "which_is": "N in SiMe2(NMe2)2, bonded to 2 C and Si, and to Hf of the surface", "atoms_like_it_with_itself": 2, "bond_lengths_ang": {"C": [1.49, 1.49], "Si": [1.78], "surface Hf": [2.46]}, "height_over_the_clean_face's_outermost_heavy_atom_ang": 1.8, "binding_energy_eV": {"r²SCAN": 406.58, "HSE06": 406.73, "PBEsol": 406.63}, "shifts": [{"from": "free SiMe2(NMe2)2's N bonded to 2 C and Si", "eV": {"r²SCAN": 2.93, "HSE06": 3.05, "PBEsol": 2.82}, "initial-state_part_in_r²SCAN_eV": 4.09, "final-state_part_in_r²SCAN_eV": -1.16}], "in_r²SCAN": {"bader_charge_without_and_with_the_hole_e": [-1.52, -1.32], "species'_gain_of_bader_electrons_with_the_hole": 0.13, "range_of_the_like_atoms'_initial-state_shifts_from_this_one_eV": [0.0, 0.34], "correction_for_the_hole's_images_already_included_eV": 2.96}}, {"line": "C 1s", "atom": "C3", "which_is": "C in SiMe2(NMe2)2, bonded to 3 H and N", "atoms_like_it_with_itself": 4, "bond_lengths_ang": {"H": [1.09, 1.09, 1.09], "N": [1.49]}, "height_over_the_clean_face's_outermost_heavy_atom_ang": 1.9, "binding_energy_eV": {"r²SCAN": 292.91, "HSE06": 293.01, "PBEsol": 292.79}, "shifts": [{"from": "free SiMe2(NMe2)2's C bonded to 3 H and N", "eV": {"r²SCAN": 1.88, "HSE06": 1.96, "PBEsol": 1.77}, "initial-state_part_in_r²SCAN_eV": 2.84, "final-state_part_in_r²SCAN_eV": -0.96}], "in_r²SCAN": {"bader_charge_without_and_with_the_hole_e": [0.26, -0.78], "species'_gain_of_bader_electrons_with_the_hole": 0.09, "range_of_the_like_atoms'_initial-state_shifts_from_this_one_eV": [-0.16, 0.13], "correction_for_the_hole's_images_already_included_eV": 2.96}}, {"line": "C 1s", "atom": "C4", "which_is": "C in SiMe2(NMe2)2, bonded to 3 H and Si", "atoms_like_it_with_itself": 2, "bond_lengths_ang": {"H": [1.09, 1.09, 1.09], "Si": [1.85]}, "height_over_the_clean_face's_outermost_heavy_atom_ang": 3.5, "binding_energy_eV": {"r²SCAN": 292.11, "HSE06": 292.2, "PBEsol": 292.06}, "shifts": [{"from": "free SiMe2(NMe2)2's C bonded to 3 H and Si", "eV": {"r²SCAN": 2.53, "HSE06": 2.6, "PBEsol": 2.43}, "initial-state_part_in_r²SCAN_eV": 3.22, "final-state_part_in_r²SCAN_eV": -0.69}], "in_r²SCAN": {"bader_charge_without_and_with_the_hole_e": [-0.79, -1.39], "species'_gain_of_bader_electrons_with_the_hole": 0.08, "range_of_the_like_atoms'_initial-state_shifts_from_this_one_eV": [0.0, 0.25], "correction_for_the_hole's_images_already_included_eV": 3.15}}, {"line": "Hf 4f7/2", "atom": "Hf5", "which_is": "surface Hf bonded to 4 F and O, and to 2 N of the species", "atoms_like_it_with_itself": 1, "bond_lengths_ang": {"F": [1.91, 2.11, 2.11, 2.14], "O": [2.07], "species N": [2.34, 2.46]}, "height_over_the_clean_face's_outermost_heavy_atom_ang": -0.1, "binding_energy_eV": {"r²SCAN": 24.93, "HSE06": 25.05, "PBEsol": 24.4}, "shifts": [{"from": "the substrate's own line", "eV": {"r²SCAN": 1.12, "HSE06": 1.15, "PBEsol": 1.1}, "initial-state_part_in_r²SCAN_eV": 0.76, "final-state_part_in_r²SCAN_eV": 0.36}], "in_r²SCAN": {"bader_charge_without_and_with_the_hole_e": [2.71, 2.84], "correction_for_the_hole's_images_already_included_eV": 2.75}}, {"line": "O 1s", "atom": "O6", "which_is": "surface O bonded to 2 Hf", "atoms_like_it_with_itself": 1, "bond_lengths_ang": {"Hf": [1.89, 1.97]}, "height_over_the_clean_face's_outermost_heavy_atom_ang": -3.6, "binding_energy_eV": {"r²SCAN": 536.83, "HSE06": 536.91, "PBEsol": 536.84}, "shifts": [{"from": "the substrate's own line", "eV": {"r²SCAN": -1.01, "HSE06": -1.04, "PBEsol": -0.99}, "initial-state_part_in_r²SCAN_eV": -0.88, "final-state_part_in_r²SCAN_eV": -0.13}], "in_r²SCAN": {"bader_charge_without_and_with_the_hole_e": [-1.18, -0.72], "correction_for_the_hole's_images_already_included_eV": 2.38}}, {"line": "F 1s", "atom": "F7", "which_is": "surface F bonded to 2 Hf", "atoms_like_it_with_itself": 3, "bond_lengths_ang": {"Hf": [2.14, 2.15]}, "height_over_the_clean_face's_outermost_heavy_atom_ang": -0.2, "binding_energy_eV": {"r²SCAN": 692.84, "HSE06": 692.86, "PBEsol": 692.65}, "in_r²SCAN": {"bader_charge_without_and_with_the_hole_e": [-0.76, -0.01], "range_of_the_like_atoms'_initial-state_shifts_from_this_one_eV": [-0.16, 0.34], "correction_for_the_hole's_images_already_included_eV": 2.68}}, {"line": "O 1s", "atom": "O8", "which_is": "surface O bonded to 3 Hf", "atoms_like_it_with_itself": 1, "bond_lengths_ang": {"Hf": [2.02, 2.1, 2.11]}, "height_over_the_clean_face's_outermost_heavy_atom_ang": -3.2, "binding_energy_eV": {"r²SCAN": 537.46, "HSE06": 537.58, "PBEsol": 537.45}, "shifts": [{"from": "the substrate's own line", "eV": {"r²SCAN": -0.37, "HSE06": -0.37, "PBEsol": -0.38}, "initial-state_part_in_r²SCAN_eV": -0.36, "final-state_part_in_r²SCAN_eV": -0.01}], "in_r²SCAN": {"bader_charge_without_and_with_the_hole_e": [-1.27, -0.77], "correction_for_the_hole's_images_already_included_eV": 2.4}}], "agreement_of_the_functionals": {"shifts_whose_sign_they_agree_on": 7, "shifts_whose_sign_they_disagree_on": 0, "their_mean_span": "0.13 eV, or 7% of the shifts' mean size"}, "clean_face's_top_atoms'_binding_energies_in_r²SCAN_eV": ["F bonded to Hf, 0.0 Å deep: 690.96", "Hf bonded to 5 F and 3 O, 1.8 Å deep: 24.59", "O bonded to 3 Hf, 1.9 Å deep: 538.40", "F bonded to 2 Hf, 0.9 Å deep: 692.22", "F bonded to 3 Hf, 1.4 Å deep: 693.89", "Hf bonded to 5 F and 4 O, 2.1 Å deep: 25.17", "Hf bonded to 3 O and 4 F, 2.2 Å deep: 24.73", "Hf bonded to 3 F and 4 O, 2.7 Å deep: 24.60"], "structure": {"about": "In Å, with z along the outward normal. The atoms with lines are numbered, and the rest of the species and the slab's nearest atoms follow.", "cell_ang": [[11.87, 0.0, 0.0], [-4.945, 11.033, 0.0], [0.0, 0.0, 26.0]], "atoms": ["Si1 0.00 0.00 0.00", "N2 1.28 -0.38 -1.18", "C3 1.78 -1.78 -1.10", "C4 0.07 1.76 0.57", "Hf5 -0.20 0.11 -3.07", "O6 1.14 0.14 -6.54", "F7 -0.02 -2.02 -3.17", "O8 -1.87 1.64 -6.19", "H -0.78 1.97 1.22", "H 0.98 1.92 1.15", "H 0.06 2.47 -0.26", "C -0.01 -1.15 1.45", "H 0.89 -0.98 2.05", "H -0.03 -2.21 1.18", "H -0.87 -0.95 2.09", "C 2.47 0.52 -1.11", "H 3.17 0.23 -1.89", "H 2.18 1.55 -1.28", "H 2.97 0.42 -0.15", "H 2.41 -1.98 -1.97", "H 0.97 -2.50 -1.09", "H 2.39 -1.91 -0.20", "C -2.53 0.68 -0.91", "N -1.40 -0.28 -1.10", "C -1.96 -1.66 -0.95", "H -2.20 1.70 -1.10", "H -2.91 0.61 0.12", "H -3.33 0.44 -1.60", "H -2.37 -1.78 0.06", "H -1.18 -2.41 -1.11", "H -2.74 -1.81 -1.68", "Hf 2.79 -0.33 -5.73", "F 0.27 1.88 -2.52", "Hf 1.15 0.26 -8.50", "Hf -2.74 3.40 -5.69", "O -0.75 -0.50 -4.97", "F -2.97 -1.13 -3.64", "Hf -1.89 1.46 -8.27", "Hf -2.74 -0.06 -5.29", "F 1.74 0.04 -3.92", "F -1.98 1.11 -3.60", "Hf -0.48 -2.44 -5.22", "F 3.68 -2.55 -3.76", "F -4.09 1.66 -5.25", "O 3.30 -0.20 -7.80", "F 3.27 2.34 -3.42", "O -2.40 3.53 -7.81", "O -3.23 -0.15 -7.43", "F 1.60 -2.15 -5.23", "F -1.71 -3.80 -4.32", "O -0.85 -0.34 -8.32", "F -1.10 3.52 -4.32", "F -5.52 1.15 -3.21", "F 1.34 2.86 -5.52", "O 0.06 2.06 -8.45"]}, "run_times": ["the ground state of a slab in VASP, in PBEsol and then r²SCAN and then HSE06, with its answer to a field (159 atoms): 5,498 s on 16 vCPUs (AMD EPYC).", "a core hole of a slab in VASP, in PBEsol and then r²SCAN and then HSE06, 8 runs (159 atoms): 2,662 to 5,979 s each on 16 vCPUs (AMD EPYC, Intel Xeon)."]}